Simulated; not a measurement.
{"material": "amorphous Hf₄₅Al₃₃La₂₂ oxide", "family": "amorphous high-κ oxides", "design": {"base": "Hf", "second": "La", "second_percent": 22, "third": "Al", "third_percent": 33, "fourth": null, "fourth_percent": 0, "nitrogen": 0}, "nominal_atomic_percent": {"Al": 12.11, "Hf": 16.51, "La": 8.07, "O": 63.3}, "method": "One cell of this glass, which learned potentials quenched from the melt and DFT then relaxed. One cell's values scatter about the glass's. Springs kept the hot anions from pairing. So fast a quench leaves more disorder than a real glass has, and the composition may really crystallise or unmix. VASP then calculated the cells in r²SCAN+rVV10 at one k-point, without spin. A cell counts as relaxed if no force is over 0.15 eV/Å. A learned potential proposes how the ions follow a strain or a field, and directions in which it slides are pinned. That can leave one cell's modulus a fifth too high. The moduli are Voigt's averages, an upper bound. Neighbours are counted within 1.32 times the cation's usual distance to its three nearest anions, and their means are over the cations. The mean bond length averages each kind of bond's median. The formation energy is from the elements' crystals and molecules, whose runs had their own cutoff and k-meshes, with no correction. The electrons' responses are plain r²SCAN's. The spectrum is of independent electrons on a finer mesh, with the empty bands raised by HSE06's shift. Tauc's line is fitted where α is 30,000 to 200,000 per cm, and no gap is given where it ends well below the cells' lowest transitions. The index is at 633 nm, from ε∞ in a finite field, with that spectrum's dispersion.", "check_against_measurements": {"summary": "Against measurements on dense films and bulk glasses of oxides and oxynitrides, this method's mean error, and its root-mean-square error in a change, were: density 1% low and 5% (45 cases); Young's modulus 18% low and 21% (29 cases); index 1% high and 3% (34 cases); dielectric constant κ 3% low and 37% (76 cases); Tauc gap 13% low and 23% (31 cases, and 1 with no value). Over amorphous materials of all sorts, they were 1% high and 2% for 50 bond lengths, and 1% high and 13% for 53 coordination numbers. No formation energy or thermal conductivity was compared.", "properties": {"density": {"bar": "met", "least_change_taken_as_resolved": "12%"}, "Young's modulus": {"bar": "missed, with an error in a change of 21% (23% among films), against a bar of 11% and 64% for predicting no change", "least_change_taken_as_resolved": "26%"}, "refractive index": {"bar": "missed, with an error in a change of 4.1% among films, against a bar of 3.5% and 19% for predicting no change", "least_change_taken_as_resolved": "7%"}, "dielectric constant κ": {"bar": "missed, with an error in a change of 37% (45% among films), against a bar of 15% and 90% for predicting no change", "least_change_taken_as_resolved": "57%"}, "Tauc gap": {"bar": "missed, with an error in a change of 23%, against a bar of 9% and 39% for predicting no change", "least_change_taken_as_resolved": "26%"}, "mean bond length": {"bar": "missed, with an error in a change of 2.7% among films, against a bar of 2% and 22% for predicting no change", "least_change_taken_as_resolved": "4%"}, "mean coordination number": {"bar": "missed, with an error in a change of 13% (15% among films), against a bar of 10% and 69% for predicting no change", "least_change_taken_as_resolved": "17%"}}}, "atoms_in_the_cell": {"Al": 12, "Hf": 17, "La": 8, "O": 64}, "density_g_per_cm3": 7.058, "youngs_modulus_gpa": 120.2, "mean_coordination": 5.919, "mean_bond_length_angstrom": 2.122, "formation_energy_ev_per_atom": -3.593, "static_dielectric_constant": 18.785, "refractive_index": 1.973, "tauc_gap_ev": 5.801, "bulk_modulus_gpa": 109.456, "shear_modulus_gpa": 45.635, "electronic_dielectric_constant": 3.795, "hse06_gap_between_levels_at_gamma_ev": 5.547, "failures": [], "structure_from_the_learned_potential": {"cubic_cell_side_angstrom": 10.933, "positions_angstrom": {"Al": [[1.889, 3.301, 4.387], [10.419, 7.939, 0.827], [3.755, 9.263, 9.459], [7.595, 2.99, 6.282], [6.044, 0.556, 6.125], [9.325, 5.827, 8.559], [6.502, 4.639, 8.79], [7.061, 3.95, 3.863], [3.668, 1.009, 5.172], [4.571, 3.463, 6.231], [2.237, 6.561, 0.054], [6.688, 6.8, 10.44]], "Hf": [[3.115, 0.836, 10.456], [0.791, 8.523, 8.624], [1.503, 0.209, 2.964], [6.937, 9.587, 0.772], [7.05, 8.613, 8.024], [9.705, 2.769, 8.664], [9.675, 9.37, 3.409], [3.799, 5.726, 3.66], [5.773, 8.884, 4.737], [0.702, 5.651, 6.749], [2.128, 8.72, 5.029], [8.472, 6.999, 5.522], [1.735, 3.764, 9.154], [9.74, 2.098, 3.728], [7.114, 6.689, 2.503], [4.112, 8.52, 1.908], [9.049, 10.626, 6.776]], "La": [[0.165, 5.817, 3.033], [1.419, 0.922, 7.329], [4.69, 4.418, 0.56], [8.509, 3.649, 0.735], [6.42, 1.355, 9.216], [5.447, 1.212, 2.423], [4.198, 6.561, 7.41], [10.371, 0.149, 0.174]], "O": [[6.529, 9.851, 6.414], [7.672, 8.3, 3.933], [7.253, 5.619, 0.758], [7.489, 1.299, 6.662], [10.116, 3.628, 2.515], [2.889, 9.52, 3.137], [0.152, 9.149, 1.926], [9.029, 10.902, 4.72], [3.826, 9.614, 0.304], [5.053, 8.466, 8.536], [0.467, 2.14, 9.686], [6.528, 7.317, 6.241], [2.567, 7.701, 9.615], [8.656, 3.264, 4.966], [2.144, 10.184, 9.08], [7.458, 2.617, 2.718], [7.399, 8.415, 10.067], [9.098, 7.216, 1.825], [9.582, 4.537, 9.741], [3.183, 1.306, 3.455], [4.758, 1.561, 6.68], [7.851, 3.622, 7.887], [2.601, 4.243, 3.05], [0.662, 6.637, 0.795], [9.472, 5.719, 6.743], [5.224, 4.247, 7.662], [10.514, 8.829, 10.226], [10.133, 7.54, 4.455], [3.443, 6.657, 1.384], [1.694, 0.505, 0.959], [10.025, 1.436, 7.184], [8.799, 8.496, 6.874], [10.914, 9.976, 7.482], [5.343, 5.869, 9.717], [6.52, 0.51, 0.446], [2.621, 10.681, 5.79], [7.901, 5.562, 4.0], [0.861, 4.651, 5.034], [7.606, 6.23, 8.825], [2.369, 5.126, 7.773], [7.912, 10.411, 8.493], [4.2, 2.071, 0.607], [6.461, 3.508, 10.19], [0.274, 3.844, 7.705], [5.687, 4.814, 2.847], [5.22, 7.325, 3.42], [6.14, 3.317, 5.265], [0.75, 1.922, 4.272], [2.464, 4.849, 10.619], [1.558, 7.628, 6.729], [2.973, 2.693, 5.655], [0.565, 9.882, 4.344], [5.96, 7.714, 0.981], [4.572, 0.018, 9.313], [10.365, 0.665, 2.438], [4.1, 5.088, 5.449], [5.73, 9.74, 2.509], [8.774, 1.798, 10.153], [4.061, 8.355, 5.591], [2.953, 2.257, 8.976], [8.605, 9.886, 1.634], [5.253, 0.134, 4.628], [10.883, 6.658, 8.594], [2.216, 6.974, 3.952]]}}, "structure_relaxed_by_dft": {"cubic_cell_side_angstrom": 10.893, "positions_angstrom": {"Al": [[1.921, 3.229, 4.321], [10.404, 7.942, 0.817], [3.739, 9.236, 9.429], [7.529, 2.994, 6.27], [6.015, 0.535, 6.117], [9.319, 5.784, 8.54], [6.484, 4.645, 8.781], [7.025, 3.927, 3.854], [3.649, 1.0, 5.172], [4.526, 3.445, 6.241], [2.236, 6.552, 0.034], [6.687, 6.782, 10.435]], "Hf": [[3.07, 0.856, 10.392], [0.789, 8.501, 8.554], [1.459, 0.219, 2.957], [6.9, 9.574, 0.771], [7.051, 8.555, 8.02], [9.654, 2.732, 8.604], [9.625, 9.298, 3.364], [3.808, 5.688, 3.646], [5.755, 8.838, 4.744], [0.7, 5.603, 6.694], [2.098, 8.689, 5.0], [8.46, 6.947, 5.511], [1.693, 3.76, 9.116], [9.667, 2.055, 3.749], [7.114, 6.695, 2.508], [4.081, 8.489, 1.925], [8.98, 10.575, 6.728]], "La": [[0.205, 5.759, 2.998], [1.377, 0.967, 7.252], [4.626, 4.388, 0.561], [8.486, 3.592, 0.747], [6.367, 1.382, 9.177], [5.417, 1.218, 2.427], [4.171, 6.55, 7.388], [10.362, 0.148, 0.135]], "O": [[6.576, 9.814, 6.383], [7.661, 8.264, 3.94], [7.355, 5.644, 0.768], [7.439, 1.306, 6.659], [10.069, 3.615, 2.53], [2.873, 9.527, 3.136], [0.182, 9.164, 1.899], [8.946, 10.871, 4.658], [3.779, 9.563, 0.318], [5.054, 8.453, 8.512], [0.475, 2.049, 9.574], [6.507, 7.28, 6.234], [2.57, 7.674, 9.549], [8.583, 3.266, 4.953], [2.114, 10.153, 9.037], [7.424, 2.582, 2.719], [7.397, 8.385, 10.055], [9.106, 7.302, 1.896], [9.623, 4.484, 9.703], [3.134, 1.376, 3.474], [4.734, 1.542, 6.679], [7.814, 3.62, 7.877], [2.617, 4.214, 2.996], [0.663, 6.632, 0.777], [9.439, 5.655, 6.725], [5.215, 4.231, 7.652], [10.475, 8.798, 10.162], [10.13, 7.456, 4.46], [3.44, 6.633, 1.362], [1.692, 0.539, 0.962], [9.95, 1.442, 7.091], [8.789, 8.443, 6.854], [10.859, 9.955, 7.428], [5.345, 5.862, 9.7], [6.482, 0.537, 0.447], [2.583, 10.632, 5.747], [7.845, 5.538, 3.999], [0.913, 4.61, 4.984], [7.607, 6.209, 8.805], [2.353, 5.094, 7.745], [7.888, 10.376, 8.475], [4.179, 2.065, 0.602], [6.455, 3.515, 10.185], [0.275, 3.784, 7.63], [5.65, 4.764, 2.817], [5.211, 7.288, 3.421], [6.074, 3.291, 5.239], [0.716, 1.895, 4.296], [2.431, 4.836, 10.582], [1.553, 7.582, 6.69], [2.942, 2.674, 5.669], [0.52, 9.839, 4.327], [5.94, 7.68, 0.996], [4.544, 0.018, 9.29], [10.32, 0.692, 2.409], [4.065, 5.057, 5.444], [5.715, 9.703, 2.511], [8.748, 1.778, 10.117], [4.038, 8.328, 5.583], [2.954, 2.287, 8.923], [8.569, 9.881, 1.623], [5.202, 0.105, 4.634], [10.865, 6.618, 8.553], [2.243, 6.965, 3.894]]}}, "run_times": ["melt and quench on the learned potential PET-MAD-S 1.6 (with VASP's single points, to correct its pressure), 6 runs (98 to 101 atoms): 5,549 to 7,943 s each on 4 vCPUs (AMD EPYC).", "r²SCAN+rVV10 relaxation in VASP, 6 runs (98 to 101 atoms): 425 to 857 s each on 16 vCPUs (AMD EPYC, Intel Xeon).", "r²SCAN response to a field in VASP, 4 runs (98 to 101 atoms): 1,602 to 2,113 s each on 16 vCPUs (AMD EPYC, Intel Xeon).", "r²SCAN+rVV10 force constants in VASP, 4 runs (98 to 101 atoms): 799 to 1,215 s each on 16 vCPUs (AMD EPYC, Intel Xeon).", "r²SCAN+rVV10 elastic constants in VASP, 6 runs (98 to 101 atoms): 1,181 to 2,181 s each on 16 vCPUs (AMD EPYC, Intel Xeon).", "HSE06 levels in VASP, 4 runs (98 to 101 atoms): 300 to 392 s each on 16 vCPUs (AMD EPYC).", "r²SCAN optical spectrum in VASP, 4 runs (98 to 101 atoms): 671 to 1,626 s each on 16 vCPUs (AMD EPYC, Intel Xeon)."]}